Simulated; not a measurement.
{"formula": "Sr3ZnRhO6", "space_group": "R-3c", "property": "band gap", "method": {"name": "HSE06, without phonons or spin–orbit coupling", "program": "dft", "known_error": "In our one test on a magnet of a 4d or 5d metal HSE06's gap was about 2 eV wider than the measured one, and in 44 magnetic insulators of 3d metals it missed by 0.7 eV on average."}, "notes": ["The least direct gap is taken within one spin.", "HSE06's band edges were sought on its k-mesh, at points where the ground state's bands lie at or near their edges, and where its own levels pointed to a narrower gap. So a place that symmetry doesn't fix is usually taken from those bands, and is only rough.", "An atomic sphere holds only a third to three quarters of a 4d or 5d ion's spin.", "Coordinates of k are in the reciprocal axes of the conventional cell.", "The remaining notes are on the crystal's structure and ground state.", "Without a U, r²SCAN can turn an insulating oxide or halide with moments into a metal.", "r²SCAN can give a metal moments that are too large, or that the real one lacks, and can choose the wrong order."], "caution": "Some of these results are doubtful; see the notes after them.", "structure": {"cell": {"a": 9.604, "c": 11.096}, "sites": [["Sr", "18e", 0.3652, 0, 0.25], ["Zn", "6a", 0, 0, 0.25], ["Rh", "6b", 0, 0, 0], ["O", "36f", 0.0202, 0.1724, 0.3873]], "relaxed_in": "r²SCAN", "starting_structure": "a measured one from the Crystallography Open Database"}, "values": {"band_gap_eV": 1.35, "gap_type": "indirect", "valence_top_at": "Γ", "conduction_bottom_at": "near k = (0.67, 0, 0.17)", "least_direct_gap_eV": 1.4, "least_direct_gap_at": "Γ", "sizes_of_the_largest_moments_within_atomic_spheres_μB": {"Rh": 0.58}}, "measured": ["Measured: ordered moment 0.7 μB (for Rh, by neutron diffraction, on a powder)."], "ground_state": {"method": "r²SCAN", "program": "dft", "energy_above_hull_meV_per_atom": 0, "band_gap_eV": 0.0, "magnetic_order": "ferromagnetic"}, "notes_on_the_results": {"notes": ["Both edges belong to the minority spin.", "HSE06's state is the lower of two that were found with the d or f orbitals filled differently, by 27 meV per atom.", "HSE06 can hold up moments and open a false gap in a compound of a 4d or 5d metal that is really a metal, as many ruthenates and molybdates are.", "The structure was relaxed as a metal's, since r²SCAN leaves it no gap.", "The remaining notes are on the crystal's structure and ground state.", "The Rh ions lie on a symmetry axis and, by a rough count from the net moment, may have their d level partly filled. Uniform strains that split it led to no clearly lower state, but no run started from a Jahn–Teller distortion that alternates from ion to ion. So r²SCAN could have missed a gap that needs such a distortion, or an order of the orbitals or charges.", "The ground state's Fermi level lies about 0.3 eV below a gap of about 2.6 eV, with 2 holes between them for every 22 atoms.", "The ground state leaves out spin–orbit coupling, which is strong on Rh, and can change or remove the moments, and with them the order and any gap."]}, "run_times": {"this_property": ["HSE06 single point with band energies, 3 runs (22 atoms, 54 k-points, bands at 7 k-points, spin-polarised): 5.8 to 17 min each on 16 vCPUs (AMD EPYC), summing to 39 min.", "PBEsol+U single point, 6 runs (22 atoms, 3×3×3 k-mesh, spin-polarised): 13 to 40 s each on 4 vCPUs (AMD EPYC), summing to 2.9 min.", "PBEsol+U single point, 2 runs (22 atoms, 3×3×3 k-mesh, spin-polarised): 35 to 40 s each on 16 vCPUs (AMD EPYC).", "PBEsol+U search for the lowest filling of the orbitals (22 atoms, 3×3×3 k-mesh, spin-polarised, light settings): 2.5 min on 4 vCPUs (AMD EPYC).", "Together these used 11 vCPU-hours."]}}